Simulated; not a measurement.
{"formula": "RhPd14Ag", "space_group": "Amm2", "property": "magnetic ground state among collinear orders", "method": {"name": "r²SCAN", "program": "dft", "known_error": "On metals with no moment on V to Ni or in an f shell in our tests, it told rightly whether a magnet has a net moment or is an antiferromagnet in 4 of 7, gave moments to 7 of 18 that have no magnetic order, and made weak magnets' moments several times too large. Its competing phases and elements may have used any of our builds. Put on one zero, their energies agreed within 0.13 meV per atom in nine of ten, but about one magnetic run in fifty ended in another state."}, "notes": ["The moments are spins alone, and a site's is that within a sphere whose radius is about 0.4 of its atom's shortest bond.", "A label such as Pd1 counts that element's sites, in the structure's order.", "r²SCAN can give a metal moments that are too large, or that the real one lacks, and can choose the wrong order."], "caution": "Some of these results are doubtful; see the notes after them.", "structure": {"cell": {"a": 9.089, "b": 5.533, "c": 9.59}, "sites": [["Rh", "2a", 0, 0, 0], ["Pd", "2b", 0.5, 0, 0.1674], ["Pd", "2b", 0.5, 0, 0.6681], ["Pd", "4c", 0.247, 0, 0.835], ["Pd", "4c", 0.2523, 0, 0.3337], ["Pd", "4d", 0, 0.2496, 0.2502], ["Pd", "4e", 0.5, 0.2497, 0.9176], ["Pd", "8f", 0.2489, 0.2479, 0.0839], ["Ag", "2a", 0, 0, 0.4996]], "relaxed_in": "r²SCAN", "starting_structure": "a calculated one from the Alexandria database"}, "values": {"magnetic_order": "ferromagnetic", "kind_of_order_is_decided_in_this_method": true, "net_moment_μB_per_formula_unit": 6.91, "magnetisation_T": 0.33, "site_moments_μB": {"Rh": 1.36, "Pd1": 0.42, "Pd2": 0.4, "Pd3": 0.42, "Pd4": 0.4, "Pd5": 0.4, "Pd6": 0.45, "Pd7": 0.42}, "spin_polarisation_at_fermi_level_percent": -69, "list_of_orders": [{"order": "parallel spins", "energy_meV_per_magnetic_atom": 0}, {"order": "spins opposed in none of the Rh–Rh pairs at 5.54 Å and half at 9.09 Å", "energy_meV_per_magnetic_atom": 78}, {"order": "spins opposed in none of the Rh–Rh pairs at 5.54 Å and all at 9.09 Å", "energy_meV_per_magnetic_atom": 154}, {"order": "spins opposed in 2/3 of the Rh–Rh pairs at 5.54 Å and all at 9.09 Å", "energy_meV_per_magnetic_atom": 197}]}, "ground_state": {"method": "r²SCAN", "program": "dft", "energy_above_hull_meV_per_atom": 41}, "notes_on_the_results": {"notes": ["By their coarse meshes of k-points, the list's energies can be several meV off.", "The polarisation is averaged over about 0.1 eV, and is negative since it favours the minority spin.", "This is the lowest state found from nine collinear starts. The list's distances and energies, per Rh, are from rougher runs with fewer k-points, on the structure relaxed from parallel spins. With the two compared states relaxed and with the full k-points, the best other state of short period (spins opposed in none of the pairs at 5.54 Å and all at 9.09 Å) lies 158 meV per Rh higher. Most of the moment lies outside the spheres of the atoms that count as magnetic, so these energies aren't couplings between those atoms' spins. An order that turns over less often, as with two layers up and two down, or unevenly, as with one spin in four, lies closer to parallel spins, at +78 meV per Rh in the rougher runs, but isn't counted as the best other state. The list leaves out further states, from +204 up.", "The ground state leaves out spin–orbit coupling, which is strong on Rh, and can change or remove the moments, and with them the order and any gap."]}}